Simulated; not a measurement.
{"material": "amorphous La₀.₅Ta₀.₅O₁.₇₁N₀.₁₉ on InGaAs₂", "family": "amorphous insulators on silicon, germanium and other cubic channels", "design": {"channel": "InGaAs2", "host": "Ta", "guest": "La", "share": 0.5, "nitrogen": 0.1}, "what": "one periodic stack of amorphous La₀.₅Ta₀.₅O₁.₇₁N₀.₁₉ and InGaAs₂(001), with two interfaces", "formula": "Ga24In24La23Ta23As40N10O89", "method": "A stack is periodic, with two abrupt interfaces on InGaAs₂(001), and has no native oxide, interlayer, hydrogen or fixed charge. Both of the channel's faces end in Ga and In. The insulator has just enough extra anions to take the electrons of the faces' cut bonds. The channel is an unstrained, ordered cell of eight atoms, and not a random alloy. The insulator was melted and quenched between the faces by the learned potential PET-MAD, with every mass set to 25 u, under restraints that keep the channel whole, its back bonds free of anions, the anions apart and the film unpolarised. Then r²SCAN relaxed it for up to about eight steps at one k-point, with the channel's inner planes held, and lined up the two sides by the potentials at their atoms. The insulator's edges are medians over 6 cells of the glass alone, which PET-MAD quenched and r²SCAN relaxed. They are from PBE0 with 1/ε∞ of exact exchange, in one snapshot of PET-MAD's zero-point and 300 K vibrations. The channel's edges are HSE06's at r²SCAN's lattice, with the valence edge raised as spin–orbit coupling raises r²SCAN's. The code is our DFT code, but for the channel's lattice and spin–orbit shift and the glass's ε∞, which are VASP's.", "check_against_measurements": {"summary": "This method failed its check, against internal photoemission from one group on 12 channels and photoemission from seven groups on silicon. Between channels, a change in the insulator's conduction edge over the channel's valence edge was 0.68 eV off (root mean square), where 0.5 was allowed and predicting no change gives 0.70. A change of insulator was 0.69 eV off for electrons, against 0.64, and 0.87 for holes, against 0.92. Without silica, both were about twice as far off as predicting no change. Against internal photoemission, the conduction edges of insulators other than silica lay 0.5 eV too low on silicon, on average, and 0.5 eV too high on germanium. Barriers for holes were 0.7 eV too high on average, and Al₂O₃'s and HfO₂'s on silicon 0.9 to 2.3 eV too high. Nine of the alloy channels weren't compared, SiGe among them. The channel's gap, which the barrier for electrons subtracts, is unchecked, as are the density, the permittivity and the bonds.", "properties": {}}, "caveats": ["The potential feels no long-range field, and it sets where the ions near the interface end up, and so the interface's dipole. Melting eight pairs again in r²SCAN moved their mean barriers by up to 0.7 eV, and the standard errors leave that out.", "A stack has a gap if r²SCAN gives it over 0.3 eV at its one k-point. The others are averaged in, and the mean is unsound if they are the majority.", "By our own rule, a cell is partly crystallised if its cations' strongest Bragg peak is over half a perfect crystal's. Glassy ones have 0.15 to 0.4 of it, and some lie between.", "The hybrid's gaps of these glasses can miss those of real films by about 2 eV either way. Silica's is 9.9 eV against a measured 8.9 (Afanas'ev and Stesmans, 2000)."], "this_stack": {"electron_barrier_ev": 2.345, "hole_barrier_ev": 2.069, "r2scan_gap_at_one_k_point_ev": 1.446}, "mean_of_all_stacks": {"electron_barrier_ev": 2.532, "hole_barrier_ev": 1.879, "percent_with_a_gap": 100.0}, "partly_crystallised": false, "strongest_bragg_peak_of_the_cations": 0.304, "mean_atom_of_the_channel_faces": {"bonds_to_insulator_anions": 1.938, "bonds_to_insulator_cations": 0.125, "bonds_along_the_face": 0.0, "share_with_under_four_bonds": 0.125}, "largest_force_left_ev_angstrom": 0.528, "quench_ps": 13.8, "structure_from_learned_potential": {"lattice_angstrom": [[11.782, 0.0, 0.0], [0.0, 11.782, 0.0], [0.0, 0.0, 32.702]], "sites_fractional": [["Ga", 0.9861, 0.9914, 0.4474], ["In", 0.2812, 0.2793, 0.4627], ["Ga", 0.0163, 0.4898, 0.4474], ["In", 0.2262, 0.7149, 0.445], ["Ga", 0.5237, 0.0162, 0.4532], ["In", 0.7361, 0.2169, 0.4514], ["Ga", 0.4753, 0.494, 0.4458], ["In", 0.8011, 0.7624, 0.4535], ["As", 0.1281, 0.359, 0.4062], ["As", 0.3884, 0.1306, 0.4116], ["As", 0.1145, 0.8705, 0.405], ["As", 0.3807, 0.6235, 0.3998], ["As", 0.6163, 0.3711, 0.4096], ["As", 0.8783, 0.1191, 0.4011], ["As", 0.6207, 0.8615, 0.4127], ["As", 0.8919, 0.6159, 0.404], ["Ga", 0.9988, 0.2468, 0.3601], ["In", 0.2522, 0.0021, 0.3626], ["Ga", 0.0006, 0.7478, 0.3591], ["In", 0.2439, 0.4927, 0.3584], ["Ga", 0.4998, 0.2505, 0.3619], ["In", 0.7412, 0.9904, 0.3602], ["Ga", 0.5033, 0.7533, 0.3604], ["In", 0.7474, 0.4965, 0.3611], ["As", 0.1151, 0.125, 0.3152], ["As", 0.385, 0.375, 0.3152], ["As", 0.1151, 0.625, 0.3152], ["As", 0.385, 0.875, 0.3152], ["As", 0.6151, 0.125, 0.3152], ["As", 0.885, 0.375, 0.3152], ["As", 0.6151, 0.625, 0.3152], ["As", 0.885, 0.875, 0.3152], ["Ga", 0.0, 0.0, 0.2702], ["In", 0.25, 0.25, 0.2702], ["Ga", 0.0, 0.5, 0.2702], ["In", 0.25, 0.75, 0.2702], ["Ga", 0.5, 0.0, 0.2702], ["In", 0.75, 0.25, 0.2702], ["Ga", 0.5, 0.5, 0.2702], ["In", 0.75, 0.75, 0.2702], ["As", 0.1151, 0.375, 0.2252], ["As", 0.385, 0.125, 0.2252], ["As", 0.1151, 0.875, 0.2252], ["As", 0.385, 0.625, 0.2252], ["As", 0.6151, 0.375, 0.2252], ["As", 0.885, 0.125, 0.2252], ["As", 0.6151, 0.875, 0.2252], ["As", 0.885, 0.625, 0.2252], ["Ga", 0.0, 0.25, 0.1801], ["In", 0.25, 0.0, 0.1801], ["Ga", 0.0, 0.75, 0.1801], ["In", 0.25, 0.5, 0.1801], ["Ga", 0.5, 0.25, 0.1801], ["In", 0.75, 0.0, 0.1801], ["Ga", 0.5, 0.75, 0.1801], ["In", 0.75, 0.5, 0.1801], ["As", 0.1151, 0.125, 0.1351], ["As", 0.385, 0.375, 0.1351], ["As", 0.1151, 0.625, 0.1351], ["As", 0.385, 0.875, 0.1351], ["As", 0.6151, 0.125, 0.1351], ["As", 0.885, 0.375, 0.1351], ["As", 0.6151, 0.625, 0.1351], ["As", 0.885, 0.875, 0.1351], ["Ga", 0.9958, 0.0011, 0.0913], ["In", 0.2563, 0.2446, 0.091], ["Ga", 0.9998, 0.5035, 0.0873], ["In", 0.2514, 0.7474, 0.0877], ["Ga", 0.5091, 0.9915, 0.0886], ["In", 0.7498, 0.2521, 0.0915], ["Ga", 0.4955, 0.5059, 0.0891], ["In", 0.7664, 0.737, 0.088], ["As", 0.1224, 0.3725, 0.048], ["As", 0.3924, 0.126, 0.0416], ["As", 0.1069, 0.8768, 0.0438], ["As", 0.38, 0.6195, 0.0404], ["As", 0.6214, 0.3806, 0.0441], ["As", 0.8845, 0.1286, 0.0481], ["As", 0.6276, 0.8588, 0.0452], ["As", 0.8933, 0.6225, 0.0326], ["Ga", 0.0169, 0.2385, 0.0051], ["In", 0.2274, 0.0214, 0.0041], ["Ga", 0.0214, 0.7646, 0.9865], ["In", 0.2559, 0.4696, 0.9945], ["Ga", 0.4732, 0.2913, 0.0038], ["In", 0.7443, 0.009, 0.004], ["Ga", 0.5195, 0.7294, 0.9962], ["In", 0.7257, 0.504, 0.9888], ["O", 0.4514, 0.0887, 0.9115], ["La", 0.0007, 0.545, 0.8221], ["La", 0.2339, 0.288, 0.8069], ["O", 0.8172, 0.4985, 0.9332], ["La", 0.8107, 0.4813, 0.5363], ["Ta", 0.162, 0.6021, 0.9116], ["La", 0.5058, 0.0518, 0.5606], ["O", 0.107, 0.6022, 0.4743], ["N", 0.5, 0.5943, 0.7503], ["O", 0.8111, 0.6038, 0.5956], ["N", 0.1343, 0.4749, 0.9452], ["N", 0.3418, 0.6274, 0.9314], ["Ta", 0.2544, 0.2481, 0.5866], ["O", 0.0414, 0.0031, 0.8958], ["O", 0.806, 0.0802, 0.601], ["O", 0.1707, 0.2803, 0.5229], ["La", 0.4836, 0.7664, 0.521], ["O", 0.3643, 0.715, 0.6409], ["Ta", 0.5365, 0.9638, 0.9345], ["O", 0.164, 0.8542, 0.643], ["O", 0.2983, 0.478, 0.7125], ["Ta", 0.1836, 0.835, 0.8262], ["La", 0.0261, 0.9913, 0.6122], ["Ta", 0.9008, 0.8263, 0.8059], ["O", 0.3845, 0.4156, 0.7881], ["O", 0.138, 0.4539, 0.7783], ["La", 0.0008, 0.7354, 0.5282], ["La", 0.3616, 0.5857, 0.8236], ["La", 0.6599, 0.6514, 0.791], ["O", 0.9234, 0.8108, 0.9438], ["O", 0.1313, 0.1574, 0.9787], ["N", 0.4431, 0.8519, 0.9686], ["O", 0.3444, 0.2771, 0.6331], ["O", 0.497, 0.9693, 0.7812], ["O", 0.6368, 0.0938, 0.4826], ["O", 0.983, 0.3928, 0.4923], ["La", 0.6948, 0.9854, 0.6576], ["O", 0.8298, 0.6504, 0.5031], ["O", 0.9984, 0.1256, 0.557], ["O", 0.2257, 0.7706, 0.8793], ["O", 0.7352, 0.2215, 0.6676], ["O", 0.7234, 0.637, 0.7181], ["La", 0.7638, 0.705, 0.9164], ["Ta", 0.9037, 0.9599, 0.914], ["O", 0.2946, 0.2566, 0.871], ["O", 0.143, 0.156, 0.7638], ["O", 0.4557, 0.6011, 0.5655], ["O", 0.6179, 0.3898, 0.92], ["O", 0.8201, 0.4561, 0.7656], ["Ta", 0.1404, 0.4866, 0.7201], ["O", 0.2414, 0.9505, 0.9441], ["N", 0.7218, 0.8642, 0.7957], ["Ta", 0.8279, 0.7444, 0.6224], ["Ta", 0.2628, 0.7893, 0.6037], ["La", 0.547, 0.6805, 0.6822], ["O", 0.8049, 0.0737, 0.8852], ["O", 0.586, 0.3533, 0.7311], ["O", 0.848, 0.2024, 0.5016], ["O", 0.8851, 0.4117, 0.8674], ["O", 0.6632, 0.3361, 0.8396], ["Ta", 0.4235, 0.1123, 0.7496], ["La", 0.3185, 0.5123, 0.632], ["O", 0.8626, 0.3476, 0.5936], ["Ta", 0.4672, 0.518, 0.9325], ["O", 0.5348, 0.5796, 0.4901], ["Ta", 0.4702, 0.8973, 0.8348], ["O", 0.8563, 0.6736, 0.7969], ["O", 0.4852, 0.4807, 0.6721], ["O", 0.0591, 0.2991, 0.894], ["O", 0.8766, 0.0318, 0.9624], ["La", 0.046, 0.7859, 0.6963], ["O", 0.3141, 0.0319, 0.7234], ["O", 0.403, 0.1754, 0.802], ["O", 0.4325, 0.9652, 0.4952], ["O", 0.3168, 0.9354, 0.8311], ["O", 0.3577, 0.3945, 0.5659], ["O", 0.0618, 0.0104, 0.7075], ["O", 0.0055, 0.5908, 0.736], ["Ta", 0.4762, 0.4691, 0.5337], ["O", 0.5941, 0.9775, 0.8615], ["O", 0.0316, 0.7588, 0.8326], ["O", 0.7714, 0.0179, 0.7223], ["O", 0.6982, 0.5816, 0.8611], ["N", 0.5916, 0.6157, 0.9598], ["O", 0.1942, 0.5427, 0.8578], ["O", 0.0955, 0.3569, 0.6957], ["La", 0.9898, 0.4882, 0.6265], ["O", 0.3797, 0.2467, 0.7193], ["La", 0.2392, 0.9729, 0.5139], ["O", 0.6741, 0.8761, 0.9301], ["O", 0.9409, 0.3277, 0.9672], ["O", 0.8349, 0.8595, 0.8666], ["Ta", 0.8459, 0.2185, 0.6265], ["O", 0.9132, 0.658, 0.6643], ["O", 0.9592, 0.8607, 0.7546], ["O", 0.6257, 0.9048, 0.5436], ["N", 0.3771, 0.4196, 0.4836], ["O", 0.6009, 0.0638, 0.9723], ["O", 0.9787, 0.1793, 0.6497], ["O", 0.0029, 0.5508, 0.5578], ["La", 0.7924, 0.0002, 0.5287], ["O", 0.8554, 0.4327, 0.681], ["Ta", 0.8521, 0.5436, 0.7198], ["O", 0.4292, 0.8581, 0.8924], ["O", 0.9005, 0.8748, 0.6541], ["Ta", 0.9846, 0.4132, 0.9217], ["O", 0.236, 0.7315, 0.7898], ["O", 0.4579, 0.4812, 0.8761], ["O", 0.8974, 0.0021, 0.8095], ["O", 0.8841, 0.8324, 0.5763], ["Ta", 0.7239, 0.4314, 0.8786], ["N", 0.9026, 0.8912, 0.482], ["O", 0.6887, 0.1003, 0.7967], ["O", 0.5677, 0.1033, 0.7212], ["La", 0.1714, 0.4825, 0.5317], ["O", 0.2122, 0.6499, 0.583], ["O", 0.5538, 0.0925, 0.6263], ["O", 0.6131, 0.3991, 0.5437], ["O", 0.1382, 0.5812, 0.6705], ["O", 0.3314, 0.1416, 0.5505], ["O", 0.2879, 0.78, 0.4987], ["O", 0.003, 0.5873, 0.896], ["Ta", 0.7488, 0.006, 0.8377], ["La", 0.1903, 0.1686, 0.69], ["La", 0.5284, 0.2597, 0.6656], ["Ta", 0.4553, 0.4489, 0.7358], ["Ta", 0.6537, 0.959, 0.753], ["O", 0.1811, 0.1313, 0.615], ["O", 0.1372, 0.8759, 0.5634], ["O", 0.1518, 0.7304, 0.9545], ["Ta", 0.3154, 0.8087, 0.933], ["O", 0.4978, 0.7476, 0.823], ["O", 0.1552, 0.3823, 0.5981], ["N", 0.4071, 0.3898, 0.966], ["O", 0.6798, 0.7837, 0.6357], ["N", 0.0766, 0.1004, 0.4762], ["O", 0.6004, 0.8614, 0.7121], ["O", 0.3713, 0.8788, 0.5734], ["La", 0.183, 0.1416, 0.9104], ["Ta", 0.0204, 0.0497, 0.7614], ["La", 0.4867, 0.2541, 0.8727], ["O", 0.9243, 0.174, 0.7565], ["Ta", 0.0139, 0.2122, 0.5099], ["La", 0.754, 0.2537, 0.7501], ["O", 0.1098, 0.9596, 0.8024]]}, "structure_after_r2scan": {"lattice_angstrom": [[11.782, 0.0, 0.0], [0.0, 11.782, 0.0], [0.0, 0.0, 32.702]], "sites_fractional": [["Ga", 0.9868, 0.9989, 0.4493], ["In", 0.288, 0.2899, 0.4515], ["Ga", 0.0152, 0.4947, 0.448], ["In", 0.2186, 0.7188, 0.449], ["Ga", 0.5168, 0.0194, 0.4562], ["In", 0.7312, 0.2197, 0.4497], ["Ga", 0.4723, 0.5006, 0.4495], ["In", 0.7988, 0.7721, 0.4542], ["As", 0.1241, 0.3667, 0.404], ["As", 0.3917, 0.1306, 0.4088], ["As", 0.1113, 0.873, 0.4058], ["As", 0.3789, 0.6311, 0.4033], ["As", 0.612, 0.3766, 0.4104], ["As", 0.8784, 0.1226, 0.4012], ["As", 0.6161, 0.865, 0.4138], ["As", 0.8902, 0.6211, 0.4052], ["Ga", 0.9982, 0.2471, 0.3595], ["In", 0.2513, 0.0008, 0.3628], ["Ga", 0.0009, 0.7485, 0.3596], ["In", 0.2495, 0.4997, 0.3588], ["Ga", 0.5028, 0.2528, 0.361], ["In", 0.741, 0.9908, 0.3614], ["Ga", 0.5031, 0.7543, 0.3612], ["In", 0.7481, 0.4983, 0.3619], ["As", 0.1151, 0.125, 0.3152], ["As", 0.385, 0.375, 0.3152], ["As", 0.1151, 0.625, 0.3152], ["As", 0.385, 0.875, 0.3152], ["As", 0.6151, 0.125, 0.3152], ["As", 0.885, 0.375, 0.3152], ["As", 0.6151, 0.625, 0.3152], ["As", 0.885, 0.875, 0.3152], ["Ga", 0.0, 0.0, 0.2702], ["In", 0.25, 0.25, 0.2702], ["Ga", 0.0, 0.5, 0.2702], ["In", 0.25, 0.75, 0.2702], ["Ga", 0.5, 0.0, 0.2702], ["In", 0.75, 0.25, 0.2702], ["Ga", 0.5, 0.5, 0.2702], ["In", 0.75, 0.75, 0.2702], ["As", 0.1151, 0.375, 0.2252], ["As", 0.385, 0.125, 0.2252], ["As", 0.1151, 0.875, 0.2252], ["As", 0.385, 0.625, 0.2252], ["As", 0.6151, 0.375, 0.2252], ["As", 0.885, 0.125, 0.2252], ["As", 0.6151, 0.875, 0.2252], ["As", 0.885, 0.625, 0.2252], ["Ga", 0.0, 0.25, 0.1801], ["In", 0.25, 0.0, 0.1801], ["Ga", 0.0, 0.75, 0.1801], ["In", 0.25, 0.5, 0.1801], ["Ga", 0.5, 0.25, 0.1801], ["In", 0.75, 0.0, 0.1801], ["Ga", 0.5, 0.75, 0.1801], ["In", 0.75, 0.5, 0.1801], ["As", 0.1151, 0.125, 0.1351], ["As", 0.385, 0.375, 0.1351], ["As", 0.1151, 0.625, 0.1351], ["As", 0.385, 0.875, 0.1351], ["As", 0.6151, 0.125, 0.1351], ["As", 0.885, 0.375, 0.1351], ["As", 0.6151, 0.625, 0.1351], ["As", 0.885, 0.875, 0.1351], ["Ga", 0.9937, 0.002, 0.092], ["In", 0.2499, 0.252, 0.0894], ["Ga", 0.9993, 0.5016, 0.0864], ["In", 0.2525, 0.746, 0.0885], ["Ga", 0.508, 0.994, 0.0883], ["In", 0.7492, 0.2526, 0.0912], ["Ga", 0.4944, 0.505, 0.0896], ["In", 0.7607, 0.7418, 0.0882], ["As", 0.1189, 0.3783, 0.0429], ["As", 0.3882, 0.1279, 0.0425], ["As", 0.1014, 0.8733, 0.047], ["As", 0.3756, 0.6135, 0.0424], ["As", 0.6152, 0.3778, 0.0445], ["As", 0.8826, 0.1268, 0.0481], ["As", 0.6255, 0.8654, 0.0445], ["As", 0.8843, 0.6214, 0.0341], ["Ga", 0.0182, 0.2282, 0.0041], ["In", 0.2242, 0.0157, 0.0076], ["Ga", 0.005, 0.7649, 0.9913], ["In", 0.2423, 0.4844, 0.9846], ["Ga", 0.4613, 0.2948, 0.0043], ["In", 0.742, 0.015, 0.0005], ["Ga", 0.51, 0.7302, 0.9995], ["In", 0.7184, 0.5032, 0.9902], ["O", 0.4153, 0.0843, 0.917], ["La", 0.9563, 0.5626, 0.8187], ["La", 0.1931, 0.3206, 0.8222], ["O", 0.805, 0.4797, 0.934], ["La", 0.771, 0.5077, 0.5423], ["Ta", 0.1047, 0.6209, 0.908], ["La", 0.4903, 0.0521, 0.5718], ["O", 0.0984, 0.6069, 0.4775], ["N", 0.4603, 0.6175, 0.7574], ["O", 0.7751, 0.6246, 0.5995], ["N", 0.0985, 0.4804, 0.9394], ["N", 0.3322, 0.627, 0.9439], ["Ta", 0.2324, 0.258, 0.5933], ["O", 0.0484, 0.9706, 0.89], ["O", 0.7546, 0.0996, 0.5992], ["O", 0.1305, 0.2765, 0.5418], ["La", 0.4683, 0.7742, 0.5255], ["O", 0.3358, 0.7279, 0.6444], ["Ta", 0.5143, 0.9615, 0.9395], ["O", 0.1364, 0.867, 0.646], ["O", 0.2619, 0.4949, 0.717], ["Ta", 0.1456, 0.8707, 0.8378], ["La", 0.001, 0.0072, 0.6146], ["Ta", 0.8721, 0.848, 0.8053], ["O", 0.3394, 0.4427, 0.7942], ["O", 0.0935, 0.4647, 0.7802], ["La", 0.9872, 0.744, 0.5331], ["La", 0.3284, 0.6173, 0.8282], ["La", 0.6267, 0.6749, 0.7949], ["O", 0.9102, 0.8133, 0.9474], ["O", 0.1348, 0.15, 0.9785], ["N", 0.4243, 0.8534, 0.9752], ["O", 0.3211, 0.2974, 0.6403], ["O", 0.4583, 0.9961, 0.7923], ["O", 0.6354, 0.0961, 0.4807], ["O", 0.9909, 0.3879, 0.4906], ["La", 0.6755, 0.0044, 0.6658], ["O", 0.8127, 0.6662, 0.5056], ["O", 0.9653, 0.1067, 0.5535], ["O", 0.2002, 0.7615, 0.8856], ["O", 0.7014, 0.2371, 0.6683], ["O", 0.6838, 0.6533, 0.7221], ["La", 0.7533, 0.7095, 0.9193], ["Ta", 0.9061, 0.9563, 0.9135], ["O", 0.2908, 0.2769, 0.8829], ["O", 0.1102, 0.1919, 0.7725], ["O", 0.4308, 0.6079, 0.5677], ["O", 0.5975, 0.3988, 0.9175], ["O", 0.7956, 0.4818, 0.7707], ["Ta", 0.1045, 0.5022, 0.7227], ["O", 0.2207, 0.9361, 0.9501], ["N", 0.6925, 0.886, 0.8024], ["Ta", 0.7981, 0.7641, 0.6263], ["Ta", 0.235, 0.802, 0.6059], ["La", 0.5096, 0.7027, 0.6878], ["O", 0.8013, 0.0742, 0.8909], ["O", 0.5503, 0.3773, 0.7419], ["O", 0.8384, 0.2071, 0.5001], ["O", 0.8788, 0.4076, 0.867], ["O", 0.6551, 0.3436, 0.8394], ["Ta", 0.3835, 0.1376, 0.7593], ["La", 0.289, 0.5246, 0.6364], ["O", 0.8296, 0.3666, 0.5945], ["Ta", 0.4622, 0.5238, 0.9348], ["O", 0.5306, 0.5779, 0.4955], ["Ta", 0.4344, 0.9195, 0.8446], ["O", 0.8244, 0.6997, 0.7907], ["O", 0.4532, 0.501, 0.6802], ["O", 0.0605, 0.2771, 0.8895], ["O", 0.8866, 0.0295, 0.9625], ["La", 0.017, 0.8027, 0.6988], ["O", 0.2779, 0.0552, 0.7321], ["O", 0.3621, 0.202, 0.8115], ["O", 0.4229, 0.9784, 0.4984], ["O", 0.2802, 0.9683, 0.8516], ["O", 0.3296, 0.4002, 0.5675], ["O", 0.0295, 0.0525, 0.7131], ["O", 0.9754, 0.6128, 0.739], ["Ta", 0.4532, 0.4726, 0.5379], ["O", 0.5666, 0.9875, 0.8714], ["O", 0.0018, 0.7795, 0.8319], ["O", 0.7338, 0.042, 0.7313], ["O", 0.701, 0.5864, 0.8609], ["N", 0.5863, 0.6176, 0.9624], ["O", 0.1499, 0.5488, 0.8573], ["O", 0.0571, 0.3763, 0.6959], ["La", 0.9621, 0.4963, 0.6308], ["O", 0.3474, 0.2699, 0.7273], ["La", 0.2301, 0.9868, 0.5179], ["O", 0.6476, 0.8708, 0.9349], ["O", 0.9345, 0.2967, 0.9627], ["O", 0.8147, 0.8652, 0.8712], ["Ta", 0.8045, 0.2338, 0.6254], ["O", 0.8778, 0.6788, 0.6691], ["O", 0.9346, 0.8891, 0.7558], ["O", 0.6074, 0.9103, 0.5475], ["N", 0.3676, 0.4209, 0.4845], ["O", 0.5908, 0.0686, 0.9721], ["O", 0.9376, 0.1888, 0.6466], ["O", 0.9723, 0.5562, 0.5606], ["La", 0.7783, 0.0071, 0.5292], ["O", 0.8216, 0.4582, 0.6842], ["Ta", 0.8186, 0.5688, 0.7227], ["O", 0.4087, 0.8478, 0.8992], ["O", 0.8707, 0.897, 0.6578], ["Ta", 0.9762, 0.3824, 0.9182], ["O", 0.2191, 0.779, 0.8018], ["O", 0.4448, 0.5204, 0.8777], ["O", 0.8703, 0.0183, 0.8149], ["O", 0.8668, 0.8443, 0.5802], ["Ta", 0.7165, 0.4372, 0.8799], ["N", 0.9016, 0.8987, 0.4835], ["O", 0.6547, 0.116, 0.8094], ["O", 0.5321, 0.1289, 0.734], ["La", 0.1412, 0.4783, 0.5363], ["O", 0.1828, 0.664, 0.5849], ["O", 0.5187, 0.0978, 0.6379], ["O", 0.5857, 0.403, 0.553], ["O", 0.1043, 0.6004, 0.6738], ["O", 0.3164, 0.1495, 0.5606], ["O", 0.2777, 0.7913, 0.5015], ["O", 0.9558, 0.6263, 0.8934], ["Ta", 0.7234, 0.0142, 0.8455], ["La", 0.1631, 0.1949, 0.6961], ["La", 0.5002, 0.2733, 0.6747], ["Ta", 0.4179, 0.4707, 0.7424], ["Ta", 0.6146, 0.9849, 0.761], ["O", 0.1537, 0.1472, 0.6225], ["O", 0.1216, 0.8884, 0.5659], ["O", 0.1293, 0.7198, 0.9591], ["Ta", 0.2976, 0.7942, 0.9392], ["O", 0.4679, 0.7756, 0.8268], ["O", 0.1366, 0.4037, 0.6073], ["N", 0.3992, 0.391, 0.9656], ["O", 0.652, 0.8065, 0.6414], ["N", 0.0798, 0.1116, 0.4767], ["O", 0.5663, 0.8827, 0.7211], ["O", 0.353, 0.8872, 0.5775], ["La", 0.2016, 0.1179, 0.9112], ["Ta", 0.9918, 0.0829, 0.7676], ["La", 0.4696, 0.2571, 0.8768], ["O", 0.8871, 0.2007, 0.7673], ["Ta", 0.0016, 0.2128, 0.5113], ["La", 0.7152, 0.2845, 0.769], ["O", 0.088, 0.9862, 0.8054]]}, "definitions": "The barrier for holes is the channel's valence edge less the insulator's, and that for electrons is the insulator's conduction edge less the channel's. By our own rule, the glass's valence edge passes over one filled level for every 20 anions, which in oxides usually puts it 0.2 to 0.7 eV under the highest, and with nitrogen can put it further. Its conduction edge passes over up to as many empty levels that are spread over fewer than ten atoms.", "run_times": ["r²SCAN and HSE06 on the channel's crystal in our DFT code (8 atoms): 279 s on 16 vCPUs (AMD EPYC).", "melt, quench and vibrations of the glass with PET-MAD, 6 runs (93 atoms): 976 to 1,586 s each on 4 vCPUs (Intel Xeon).", "r²SCAN relaxation of the glass in our DFT code, 6 runs (93 atoms): 315 to 918 s each on 16 vCPUs (Intel Xeon).", "levels of the glass in our DFT code, once with HSE06 and twice with dielectric-dependent PBE0, 6 runs (93 atoms): 209 to 682 s each on 16 vCPUs (AMD EPYC, Intel Xeon).", "melt and quench of the insulator on the channel with PET-MAD, 10 runs (233 atoms): 762 to 1,002 s each on 16 vCPUs (AMD EPYC, Intel Xeon).", "r²SCAN relaxation of the stack in our DFT code, 10 runs (233 atoms): 373 to 874 s each on 16 vCPUs (Intel Xeon)."]}